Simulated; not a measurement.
{"formula": "FrZnBr3", "space_group": "C2/m", "property": "spin–orbit splittings at the band edges", "method": {"name": "r²SCAN with spin–orbit coupling", "program": "dft", "known_error": "In our tests on 11 semiconductors with no atom heavier than tellurium, r²SCAN's split-off energies were typically 5% under the measured ones (in Carrier and Wei, arXiv:cond-mat/0403409), while its gaps are usually too narrow, and its spin splittings have had only one test against measurement (Sakano et al., arXiv:1205.3005)."}, "notes": ["The bands, and so the gap, were made self-consistent with spin–orbit coupling, with no atom moved.", "The crystal has an inversion, which with time reversal keeps every level twofold, so no band's spins are split.", "The remaining notes are on the crystal's structure and ground state.", "Nearly all the compounds of Fr from which the hull is built are copies of like elements' compounds, so a missing competing phase is likelier than usual.", "The gap of a halide in r²SCAN+rVV10 is typically 25 to 35% too narrow, by our tests.", "With spin–orbit coupling a gap in r²SCAN+rVV10 is usually too narrow, so it needn't be nearer the real one than the gap without."], "caution": "Some of these results are doubtful; see the notes after them.", "structure": {"cell": {"a": 11.791, "b": 10.193, "c": 5.881, "beta": 89.86}, "sites": [["Fr", "4i", 0.1755, 0, 0.7357], ["Zn", "4g", 0, 0.339, 0], ["Br", "4i", 0.3911, 0, 0.2254], ["Br", "8j", 0.1175, 0.2126, 0.2394]], "relaxed_in": "r²SCAN+rVV10", "starting_structure": "a guess, made by putting other elements into another crystal's structure, with its cell estimated from like compounds, by learned potentials and a fit to DFT's volumes"}, "values": {"r²SCAN_gap_without_the_coupling_eV": 4.22, "r²SCAN_gap_with_the_coupling_eV": 4.09, "valence_top_at": "Γ", "conduction_bottom_at": "Γ", "valence_spin_splitting_meV": 0, "valence_spin_splitting_coefficient_α_eV_Å": 0, "conduction_spin_splitting_meV": 0, "conduction_spin_splitting_coefficient_α_eV_Å": 0}, "ground_state": {"method": "r²SCAN+rVV10", "program": "dft", "energy_above_hull_meV_per_atom": 0, "magnetic_order": "none"}, "notes_on_the_results": {"notes": ["Without the coupling, the valence edge at Γ has three levels within 237 meV. With it, the second pair of levels there lies 148 meV lower than the first, and the third 402 meV lower. The closest fit to one threefold level has a split-off energy of 286 meV. That doesn't count as a value, since without the coupling another level lies only 84 meV beyond them, and may be among those pairs.", "Without the coupling, the conduction edge isn't a threefold level that lies clear of the other bands, so it gets no split-off energy."]}, "run_times": {"this_property": ["r²SCAN single point, 2 runs (10 atoms): 33 s (30 k-points) and 42 s (120 k-points) on 4 vCPUs (Intel Xeon).", "r²SCAN single point with band energies (10 atoms, 30 k-points, bands at 64 k-points): 12 s on 16 vCPUs (Intel Xeon).", "r²SCAN single point with band energies (10 atoms, 30 k-points, bands at 5 k-points): 17 s on 4 vCPUs (Intel Xeon).", "r²SCAN+SOC single point with band energies (10 atoms, 30 k-points, with a search for the band edges over many further k-points): 3.4 min on 16 vCPUs (Intel Xeon).", "Together these used 63 vCPU-minutes."]}}